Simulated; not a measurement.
{"formula": "BaIr2Sb2", "space_group": "P2_1/m", "property": "Mössbauer parameters", "of": {"nucleus": "121Sb"}, "method": {"name": "r²SCAN", "program": "dft", "known_error": "In our tests its isomer shifts missed 16 measured ones by 0.5 mm/s on average, and its quadrupole couplings missed 83 measured ones of various elements, three of them Sb's, by 10% in the median."}, "notes": ["The parameters are for atoms at rest. Velocities are for the γ ray of 37.13 keV. The coupling is eQVzz, for the ground level's tabulated quadrupole moment Q of −543 mb (Stone, IAEA, INDC(NDS)-0833, 2021). A site's number counts its element's sites in the structure's order.", "The isomer shift is against InSb, from the density at the nucleus by a straight line that is fitted to the measured shifts of 16 sites. In our tests that line put InSb itself at +0.47 mm/s, and not at zero. How well it ranks similar crystals hasn't been tested.", "Spin–orbit coupling is left out, which can move the gradients at and beside Ir and Sb. In our tests it moved some heavy elements' by next to nothing, and Bi's in Bi₂Se₃ by over half."], "values": {"sites": {"Sb1": {"isomer_shift_mm_per_s": 1.66, "quadrupole_coupling_mm_per_s": -3.5, "Vzz_1e21_V_per_m2": 7.98, "asymmetry": 0.23, "Vzz_axis": "towards a neighbouring Ir"}, "Sb2": {"isomer_shift_mm_per_s": 1.28, "quadrupole_coupling_mm_per_s": 6.92, "Vzz_1e21_V_per_m2": -15.8, "asymmetry": 0.12, "Vzz_axis": "along c"}}, "mean_isomer_shift_mm_per_s": 1.47}, "structure": {"cell": {"a": 4.767, "b": 4.687, "c": 10.411, "beta": 91.73}, "sites": [["Ba", "2e", 0.2408, 0.25, 0.2496], ["Ir", "2e", 0.2604, 0.25, 0.6195], ["Ir", "2e", 0.8128, 0.25, 0.0061], ["Sb", "2e", 0.2926, 0.25, 0.8804], ["Sb", "2e", 0.7528, 0.25, 0.5012]], "relaxed_in": "r²SCAN", "starting_structure": "a calculated one, made by putting other elements into a structure from the Materials Project or the Crystallography Open Database and relaxing it with the learned potential PET-OMat"}, "ground_state": {"method": "r²SCAN", "program": "dft", "energy_above_hull_meV_per_atom": 50, "magnetic_order": "none"}, "notes_on_the_results": {"notes": ["By Löwdin's projections, Sb1's valence shell holds 1.53 s and 3.31 p electrons, of which the p orbital along the axis of Vzz holds 1.07 electrons, and the two across it 1.12 each on average; Sb2's valence shell holds 1.53 s and 3.26 p electrons, of which the p orbital along the axis of Vzz holds 1.21 electrons, and the two across it 1.03 each on average. These counts move charge from anions to cations, so they compare only between sites with like neighbours, and to about 0.03 electron. In our tests an imbalance of under 0.2 electron followed the gradient poorly. In a few test crystals an s electron was worth about −19 mm/s of shift, and a p electron +1."]}, "run_times": {"this_property": ["r²SCAN single point with electric field gradients, 2 runs (10 atoms): 24 s (800 k-points) and 38 s (1,716 k-points) on 16 vCPUs (AMD EPYC).", "r²SCAN single point (10 atoms, 384 k-points): 18 s on 16 vCPUs (AMD EPYC).", "Together these used 21 vCPU-minutes."]}}